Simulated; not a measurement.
{"material": "Sb on In₂AsP(110)", "family": "semiconductors under one contact", "design": {"semiconductor": "In2AsP", "face": "(110)", "contact": "Sb"}, "name": "Sb on In₂AsP(110)", "semiconductor": "In2AsP", "semiconductor_face": "(110)", "contact": "Sb", "contact_structure": "arsenic type", "contact_space_group": "R-3m", "spin": "none, so any magnetic order is left out", "terminating_element": null, "segregated_element": null, "method": "Periodic cells of alternating semiconductor and contact, each with two interfaces and its own orientation of the contact, which takes the strain. The learned potential PET-MAD chose each cell's endings and arrangement. Our DFT code then relaxed all but the semiconductor's middle in r²SCAN (PAW, 480 eV). A barrier joins r²SCAN's Fermi level to the bulk's HSE06 band edges through the electrostatic potential in that middle, with spin–orbit coupling in the valence edge. It and the interface energy are means of the cell's two interfaces. The interface energy is against the bulk semiconductor and the strained contact, whose strain energy is the learned potential's, at the chemical potentials given, which are in the middle of any range that is left free, and against the pure element for any added atoms. That with no reservoir has each cell at the potentials that favour it least, of those that the two crystals allow with the difference between the two mixed elements held as given. A relaxation has settled once its forces are under 0.12 eV/Å and the next step promises under 0.03 eV, or once they are under 0.35 eV/Å and two steps have gained under 0.03 eV.", "check_against_measurements": {"summary": "The calculated electron barriers were compared with 84 published values, for cleanly laid metals and a few silicides on 16 semiconductors, and their difference between two semiconductors under one contact was 0.42 eV off (root mean square), or 0.38 eV without two partly finished cases. Diamond, SiC, GaN and ZnO were then set aside, as their barriers had been 0.6 to 1.2 eV off in separate checks of changing the contact, and on the other eleven it was 0.30 eV off, against 0.58 eV for predicting none, with barriers that were 0.16 eV too low on average, and nearly 0.4 eV on ZnS, ZnTe and CdTe. The difference between two contacts on one III–V crystal was worse than predicting none, and so was that between two nitrides or other such compounds on Si or Ge. On Ge, counting a later comparison, six of the seven contacts that were calculated under 0.35 eV measure 0.49 to 0.60. The ordered alloys, InAs, GaSb, AlSb, AlP, BP, BAs, BeTe, CdSe, the polar faces of CdS, compound contacts on any of these but Si and Ge, hole barriers, interface energies and the effect of changing the face are unchecked.", "properties": {"electron barrier": {"bar": "missed, with an error in a change of 0.42 eV, against a bar of 0.40 and 1.50 for predicting no change, once two partly finished cases are counted", "least_change_taken_as_resolved": "0.45 eV"}}, "failed": {"a barrier's change between two contacts on one III–V crystal": "an error in a change of 0.22 eV, against a bar of 0.40 and 0.17 for predicting no change", "a barrier's change between two nitrides or other such compounds on Si or Ge": "an error in a change of 0.36 eV, against a bar of 0.40 and 0.26 for predicting no change"}}, "notes": ["arsenic's chemical potential is against its layers as r²SCAN relaxed them, which lie much further apart than in grey arsenic", "every interface is clean and at 0 K; the search lets the outer 3 to 4 Å of each crystal mix, which for a reactive metal can take up most or all of the contact, as that may be only 11 Å thick", "the search is short and can miss the lowest arrangement, and the barriers have no image lowering or band bending", "the k-mesh is shifted to leave out the zone's centre, so states at a band's very edge aren't sampled; a negative barrier means that the Fermi level lies in the band, and its size is rough", "VASP supplied the band edges' small steps from the k-mesh to the true extrema, and the spin–orbit shift", "the two mixed elements' chemical potentials differ as the energies of formation of InAs and InP do, or as nearly as the contact allows", "In₂AsP is an ordered crystal, which stands for the alloy with equal parts"], "caution": "Some of these results are doubtful; see the notes after them.", "electron_barrier_eV": 0.07, "hole_barrier_eV": 0.68, "hse06_band_gap_eV": 0.75, "interface_energy_J_per_m2": 0.56, "interface_energy_with_no_reservoir_J_per_m2": 0.59, "values_are": "means over the cells", "cells_without_a_result": 0, "barrier_standard_error_eV": 0.1, "barrier_standard_error_is": "from the 0.14 eV by which such a contact's cells usually scatter", "chemical_potentials_against_the_elements_eV": {"In": -0.37, "As": -0.39, "P": -0.37, "Sb": 0.0}, "cells": [{"contact_face": "(01-12)", "contact_strains_percent": [2.0, -6.2], "area_angstrom2": 76.5, "formula": "As21In39P18Sb40", "electron_barrier_eV": -0.01, "hole_barrier_eV": 0.76, "interface_energy_J_per_m2": 0.49, "k_mesh": [4, 2, 1], "largest_force_eV_per_angstrom": 0.094, "relaxation_settled": true, "thickest_mixed_layer_angstrom": 0.0, "contact_atoms": 40, "contact_atoms_over_3.6_angstrom_from_the_semiconductors": 26, "structure_from_the_learned_potential": {"lattice_angstrom": [[0.0, 6.001, 0.0], [-12.744, 0.0, 0.0], [-1.864, 0.023, 43.776]], "species": ["Sb", "Sb", "Sb", "Sb", "Sb", "Sb", "Sb", "Sb", "As", "As", "As", "In", "In", "In", "In", "In", "In", "P", "P", "P", "As", "As", "As", "In", "In", "In", "In", "P", "In", "In", "P", "P", "As", "As", "As", "In", "In", "In", "In", "P", "In", "P", "In", "P", "As", "As", "As", "In", "In", "In", "In", "P", "In", "P", "In", "P", "As", "As", "As", "In", "In", "In", "In", "P", "In", "P", "In", "P", "In", "In", "In", "As", "As", "As", "P", "P", "In", "In", "P", "In", "In", "In", "In", "As", "As", "As", "Sb", "Sb", "Sb", "Sb", "Sb", "Sb", "Sb", "Sb", "Sb", "Sb", "Sb", "Sb", "Sb", "Sb", "Sb", "Sb", "Sb", "Sb", "Sb", "Sb", "Sb", "Sb", "Sb", "Sb", "Sb", "Sb", "Sb", "Sb", "Sb", "Sb", "Sb", "Sb"], "cartesian_positions_angstrom": [[-8.124, 2.03, -16.86], [-4.698, 5.111, -16.398], [-11.293, 5.076, -16.788], [-1.843, 5.106, -16.855], [-8.421, 4.983, -16.458], [-11.478, 2.016, -16.357], [-1.61, 2.069, -16.404], [-5.256, 2.046, -16.536], [0.026, 4.784, -13.867], [-4.207, 4.517, -13.798], [-8.513, 4.294, -13.862], [-1.948, 3.07, -13.672], [-6.254, 2.859, -13.778], [-10.86, 2.959, -13.651], [-8.504, 0.017, -11.791], [-0.003, 0.023, -11.606], [-4.21, 0.116, -11.689], [-2.091, 1.537, -11.633], [-6.38, 1.454, -11.673], [-10.614, 1.462, -11.623], [-4.245, 4.508, -9.597], [-8.488, 4.513, -9.614], [0.016, 4.482, -9.498], [-2.122, 2.966, -9.502], [-6.375, 2.959, -9.561], [-10.595, 2.947, -9.521], [-4.259, 0.04, -7.439], [-2.133, 1.486, -7.417], [-8.484, 0.038, -7.446], [0.006, 0.064, -7.407], [-6.37, 1.504, -7.446], [-10.602, 1.49, -7.419], [-8.496, 4.501, -5.309], [-4.248, 4.501, -5.309], [-12.744, 4.501, -5.309], [-10.62, 2.953, -5.309], [-6.372, 2.953, -5.309], [-2.124, 2.953, -5.309], [-8.496, 0.047, -3.186], [-10.62, 1.5, -3.186], [-4.248, 0.047, -3.186], [-6.372, 1.5, -3.186], [-12.744, 0.047, -3.186], [-2.124, 1.5, -3.186], [-8.496, 4.501, -1.062], [-4.248, 4.501, -1.062], [-12.744, 4.501, -1.062], [-10.62, 2.953, -1.062], [-6.372, 2.953, -1.062], [-2.124, 2.953, -1.062], [-8.496, 0.047, 1.062], [-10.62, 1.5, 1.062], [-4.248, 0.047, 1.062], [-6.372, 1.5, 1.062], [-12.744, 0.047, 1.062], [-2.124, 1.5, 1.062], [-8.496, 4.501, 3.186], [-4.248, 4.501, 3.186], [-12.744, 4.501, 3.186], [-10.62, 2.953, 3.186], [-6.372, 2.953, 3.186], [-2.124, 2.953, 3.186], [-8.496, 0.047, 5.309], [-10.62, 1.5, 5.309], [-4.248, 0.047, 5.309], [-6.372, 1.5, 5.309], [-12.744, 0.047, 5.309], [-2.124, 1.5, 5.309], [-10.647, 2.953, 7.411], [-2.114, 2.96, 7.425], [-6.364, 2.974, 7.394], [-8.506, 4.478, 7.401], [-4.24, 4.515, 7.47], [-0.004, 4.522, 7.485], [-10.627, 1.465, 9.509], [-2.111, 1.463, 9.545], [-4.279, 0.12, 9.565], [-8.492, 0.034, 9.497], [-6.397, 1.539, 9.517], [0.005, 0.018, 9.669], [-10.369, 2.959, 11.536], [-2.231, 2.858, 11.658], [-6.535, 3.072, 11.557], [-12.713, 4.291, 11.738], [-4.275, 4.52, 11.669], [-8.511, 4.782, 11.751], [-3.215, 2.054, 14.407], [-9.749, 2.018, 14.236], [-12.803, 4.982, 14.332], [-6.87, 2.069, 14.278], [-6.636, 5.11, 14.728], [-3.782, 5.11, 14.264], [-9.93, 5.068, 14.666], [-0.349, 2.043, 14.75], [-3.679, 2.12, 17.642], [-0.49, 5.082, 17.861], [-10.037, 2.091, 17.704], [-6.849, 5.123, 17.591], [-9.772, 5.097, 17.55], [-6.538, 2.119, 17.732], [-3.399, 5.073, 17.793], [-12.929, 2.045, 17.627], [-6.899, 2.084, 20.734], [-3.726, 5.11, 20.709], [-13.285, 2.106, 21.044], [-10.099, 5.083, 20.908], [-12.987, 5.087, 20.75], [-9.798, 2.09, 20.618], [-6.61, 5.112, 20.938], [-3.44, 2.106, 20.921], [-10.157, 2.052, 24.039], [-6.94, 5.072, 23.85], [-3.802, 2.128, 23.947], [-13.311, 5.127, 24.105], [-3.493, 5.155, 24.058], [-13.05, 2.112, 23.958], [-9.85, 5.077, 23.797], [-6.658, 2.138, 24.045]]}, "structure_relaxed_in_r2scan": {"lattice_angstrom": [[0.0, 6.001, 0.0], [-12.744, 0.0, 0.0], [-1.812, -0.012, 43.76]], "species": ["Sb", "Sb", "Sb", "Sb", "Sb", "Sb", "Sb", "Sb", "As", "As", "As", "In", "In", "In", "In", "In", "In", "P", "P", "P", "As", "As", "As", "In", "In", "In", "In", "P", "In", "In", "P", "P", "As", "As", "As", "In", "In", "In", "In", "P", "In", "P", "In", "P", "As", "As", "As", "In", "In", "In", "In", "P", "In", "P", "In", "P", "As", "As", "As", "In", "In", "In", "In", "P", "In", "P", "In", "P", "In", "In", "In", "As", "As", "As", "P", "P", "In", "In", "P", "In", "In", "In", "In", "As", "As", "As", "Sb", "Sb", "Sb", "Sb", "Sb", "Sb", "Sb", "Sb", "Sb", "Sb", "Sb", "Sb", "Sb", "Sb", "Sb", "Sb", "Sb", "Sb", "Sb", "Sb", "Sb", "Sb", "Sb", "Sb", "Sb", "Sb", "Sb", "Sb", "Sb", "Sb", "Sb", "Sb"], "cartesian_positions_angstrom": [[-8.13, 2.06, -16.845], [-4.723, 5.135, -16.383], [-11.229, 5.109, -16.722], [-1.848, 5.147, -16.761], [-8.346, 5.026, -16.546], [-11.44, 2.082, -16.426], [-1.617, 2.126, -16.462], [-5.22, 2.108, -16.515], [-0.014, 4.742, -13.858], [-4.187, 4.537, -13.785], [-8.496, 4.333, -13.914], [-1.973, 3.028, -13.675], [-6.244, 2.913, -13.751], [-10.828, 2.951, -13.726], [-8.512, 0.012, -11.822], [-0.021, 0.037, -11.629], [-4.226, 0.121, -11.676], [-2.113, 1.536, -11.607], [-6.394, 1.459, -11.671], [-10.621, 1.47, -11.653], [-4.262, 4.504, -9.589], [-8.499, 4.517, -9.627], [0.017, 4.487, -9.516], [-2.127, 2.983, -9.497], [-6.393, 2.956, -9.563], [-10.595, 2.939, -9.55], [-4.262, 0.041, -7.445], [-2.132, 1.487, -7.415], [-8.492, 0.033, -7.458], [0.009, 0.057, -7.422], [-6.378, 1.502, -7.44], [-10.606, 1.497, -7.425], [-8.496, 4.501, -5.309], [-4.248, 4.501, -5.309], [-12.744, 4.501, -5.309], [-10.62, 2.953, -5.309], [-6.372, 2.953, -5.309], [-2.124, 2.953, -5.309], [-8.496, 0.047, -3.186], [-10.62, 1.5, -3.186], [-4.248, 0.047, -3.186], [-6.372, 1.5, -3.186], [-12.744, 0.047, -3.186], [-2.124, 1.5, -3.186], [-8.496, 4.501, -1.062], [-4.248, 4.501, -1.062], [-12.744, 4.501, -1.062], [-10.62, 2.953, -1.062], [-6.372, 2.953, -1.062], [-2.124, 2.953, -1.062], [-8.496, 0.047, 1.062], [-10.62, 1.5, 1.062], [-4.248, 0.047, 1.062], [-6.372, 1.5, 1.062], [-12.744, 0.047, 1.062], [-2.124, 1.5, 1.062], [-8.496, 4.501, 3.186], [-4.248, 4.501, 3.186], [-12.744, 4.501, 3.186], [-10.62, 2.953, 3.186], [-6.372, 2.953, 3.186], [-2.124, 2.953, 3.186], [-8.496, 0.047, 5.309], [-10.62, 1.5, 5.309], [-4.248, 0.047, 5.309], [-6.372, 1.5, 5.309], [-12.744, 0.047, 5.309], [-2.124, 1.5, 5.309], [-10.651, 2.944, 7.435], [-2.102, 2.96, 7.432], [-6.366, 2.993, 7.394], [-8.516, 4.487, 7.407], [-4.232, 4.511, 7.459], [0.0, 4.527, 7.488], [-10.627, 1.472, 9.538], [-2.102, 1.466, 9.544], [-4.27, 0.126, 9.55], [-8.479, 0.046, 9.515], [-6.384, 1.54, 9.496], [0.01, 0.007, 9.695], [-10.417, 2.952, 11.61], [-2.259, 2.902, 11.636], [-6.522, 3.028, 11.571], [-12.749, 4.329, 11.793], [-4.308, 4.54, 11.654], [-8.487, 4.74, 11.739], [-3.259, 2.104, 14.384], [-9.784, 2.073, 14.312], [-12.883, 5.02, 14.425], [-6.862, 2.126, 14.353], [-6.631, 5.147, 14.651], [-3.759, 5.133, 14.248], [-9.997, 5.1, 14.596], [-0.357, 2.054, 14.732], [-3.632, 2.118, 17.795], [-0.464, 5.072, 17.87], [-10.026, 2.113, 17.689], [-6.852, 5.147, 17.569], [-9.79, 5.118, 17.508], [-6.557, 2.143, 17.653], [-3.406, 5.098, 17.822], [-12.947, 2.06, 17.635], [-6.901, 2.112, 20.753], [-3.699, 5.128, 20.742], [-13.219, 2.103, 21.022], [-10.079, 5.099, 20.86], [-12.988, 5.104, 20.782], [-9.84, 2.099, 20.632], [-6.627, 5.121, 20.918], [-3.415, 2.118, 20.91], [-10.111, 2.057, 24.011], [-6.918, 5.096, 23.841], [-3.754, 2.143, 24.045], [-13.273, 5.121, 24.137], [-3.465, 5.148, 24.084], [-13.031, 2.116, 23.954], [-9.856, 5.069, 23.777], [-6.679, 2.116, 23.904]]}}, {"contact_face": "(02-21)", "contact_strains_percent": [5.2, -5.0], "area_angstrom2": 102.0, "formula": "As28In54P24Sb42", "electron_barrier_eV": 0.14, "hole_barrier_eV": 0.61, "interface_energy_J_per_m2": 0.63, "rough_electron_barriers_at_the_semiconductors_upper_and_lower_faces_from_the_field_in_its_middle_eV": [0.03, 0.25], "k_mesh": [4, 2, 1], "largest_force_eV_per_angstrom": 0.096, "relaxation_settled": true, "thickest_mixed_layer_angstrom": 0.0, "contact_atoms": 42, "contact_atoms_over_3.6_angstrom_from_the_semiconductors": 29, "structure_from_the_learned_potential": {"lattice_angstrom": [[-8.496, 0.0, 0.0], [-4.248, -12.002, 0.0], [3.102, 4.383, 42.502]], "species": ["Sb", "Sb", "Sb", "Sb", "Sb", "Sb", "Sb", "Sb", "Sb", "Sb", "Sb", "Sb", "In", "As", "As", "As", "In", "In", "As", "In", "In", "In", "P", "In", "In", "P", "In", "P", "P", "As", "In", "As", "As", "As", "In", "In", "In", "In", "In", "P", "In", "In", "P", "P", "P", "As", "As", "As", "As", "In", "In", "In", "In", "In", "P", "In", "P", "In", "P", "In", "P", "As", "As", "As", "As", "In", "In", "In", "In", "In", "P", "In", "P", "In", "P", "In", "P", "As", "As", "As", "As", "In", "In", "In", "In", "In", "P", "In", "P", "In", "P", "In", "P", "In", "As", "In", "As", "In", "In", "As", "As", "P", "P", "In", "In", "In", "P", "In", "P", "In", "As", "In", "As", "In", "As", "In", "As", "Sb", "In", "Sb", "Sb", "Sb", "Sb", "Sb", "Sb", "Sb", "Sb", "Sb", "Sb", "Sb", "Sb", "Sb", "Sb", "Sb", "Sb", "Sb", "Sb", "Sb", "Sb", "Sb", "Sb", "Sb", "Sb", "Sb", "Sb", "Sb", "Sb", "Sb"], "cartesian_positions_angstrom": [[-2.384, -6.589, -19.089], [-9.598, -10.625, -19.231], [-3.839, -2.544, -18.832], [-3.41, -9.182, -18.188], [-4.768, -5.159, -17.949], [-6.166, -1.063, -17.918], [-6.427, -8.014, -17.201], [-0.608, -0.152, -17.075], [-1.232, -2.991, -16.701], [-7.125, -4.074, -16.112], [-8.627, -6.536, -16.046], [-6.982, -10.535, -15.968], [-9.734, -11.519, -15.499], [-4.146, -7.494, -14.198], [-8.421, -1.101, -13.899], [-4.372, -1.407, -13.86], [-10.669, -9.23, -13.836], [-2.036, -2.635, -13.674], [-8.443, -7.676, -13.675], [-6.139, -9.08, -13.609], [-6.53, -2.9, -13.533], [-4.191, -6.086, -11.946], [-2.149, -4.445, -11.824], [-8.521, -5.897, -11.718], [-8.518, -11.957, -11.647], [-6.324, -4.581, -11.655], [-4.22, -11.929, -11.568], [-10.606, -10.485, -11.58], [-6.369, -10.532, -11.545], [-4.233, -7.439, -9.637], [-2.126, -3.087, -9.591], [-8.509, -7.45, -9.572], [-4.236, -1.529, -9.544], [-8.474, -1.566, -9.527], [-6.338, -3.107, -9.533], [-10.625, -9.006, -9.51], [-6.367, -8.985, -9.517], [-4.238, -5.965, -7.455], [-4.249, -11.96, -7.437], [-2.124, -4.503, -7.441], [-8.488, -11.952, -7.435], [-8.5, -5.945, -7.427], [-6.365, -10.49, -7.429], [-10.619, -10.503, -7.422], [-6.362, -4.525, -7.403], [-8.496, -7.501, -5.309], [-4.248, -7.501, -5.309], [-4.248, -1.5, -5.309], [-8.496, -1.5, -5.309], [-10.62, -9.049, -5.309], [-6.372, -9.049, -5.309], [-6.372, -3.048, -5.309], [-2.124, -3.048, -5.309], [-8.496, -5.954, -3.186], [-10.62, -10.502, -3.186], [-4.248, -5.954, -3.186], [-6.372, -10.502, -3.186], [-8.496, -11.955, -3.186], [-6.372, -4.501, -3.186], [-4.248, -11.955, -3.186], [-2.124, -4.501, -3.186], [-8.496, -7.501, -1.062], [-4.248, -7.501, -1.062], [-4.248, -1.5, -1.062], [-8.496, -1.5, -1.062], [-10.62, -9.049, -1.062], [-6.372, -9.049, -1.062], [-6.372, -3.048, -1.062], [-2.124, -3.048, -1.062], [-8.496, -5.954, 1.062], [-10.62, -10.502, 1.062], [-4.248, -5.954, 1.062], [-6.372, -10.502, 1.062], [-8.496, -11.955, 1.062], [-6.372, -4.501, 1.062], [-4.248, -11.955, 1.062], [-2.124, -4.501, 1.062], [-8.496, -7.501, 3.186], [-4.248, -7.501, 3.186], [-4.248, -1.5, 3.186], [-8.496, -1.5, 3.186], [-10.62, -9.049, 3.186], [-6.372, -9.049, 3.186], [-6.372, -3.048, 3.186], [-2.124, -3.048, 3.186], [-8.496, -5.954, 5.309], [-10.62, -10.502, 5.309], [-4.248, -5.954, 5.309], [-6.372, -10.502, 5.309], [-8.496, -11.955, 5.309], [-6.372, -4.501, 5.309], [-4.248, -11.955, 5.309], [-2.124, -4.501, 5.309], [-2.124, -2.978, 7.365], [-4.254, -7.55, 7.394], [-6.369, -9.079, 7.42], [-8.497, -7.556, 7.408], [-6.368, -3.018, 7.416], [-10.634, -9.09, 7.456], [-4.255, -1.442, 7.482], [-8.485, -1.452, 7.505], [-2.133, -4.58, 9.341], [-6.35, -4.549, 9.488], [-8.49, -5.967, 9.479], [-4.244, -6.025, 9.498], [-8.51, -11.836, 9.587], [-6.358, -10.437, 9.614], [-4.281, -11.94, 9.685], [-10.666, -10.463, 9.682], [-2.216, -3.349, 11.524], [-4.202, -1.567, 11.604], [-6.363, -3.092, 11.568], [-8.615, -1.72, 11.778], [-6.315, -8.892, 11.688], [-8.491, -7.415, 11.658], [-10.679, -8.908, 11.75], [-4.207, -7.253, 11.783], [-3.235, -5.156, 13.554], [-8.932, -5.844, 13.75], [-4.174, -0.531, 14.033], [-6.365, -10.476, 14.088], [-8.348, -1.404, 14.479], [-6.865, -3.939, 14.425], [-10.9, -9.967, 14.46], [-2.423, -2.598, 15.002], [-8.412, -8.706, 15.056], [-4.042, -7.785, 15.567], [-6.334, -5.144, 17.163], [-7.068, -0.825, 17.622], [-10.448, -6.478, 17.096], [-2.434, -2.256, 17.825], [-7.943, -9.707, 17.664], [-4.937, -9.549, 17.672], [-3.776, -4.757, 18.539], [-4.433, -0.344, 18.662], [-10.435, -8.822, 18.874], [-4.963, -7.808, 19.994], [-6.662, -3.155, 19.295], [-11.946, -11.76, 20.339], [-7.521, -6.482, 20.593], [-9.042, -2.26, 20.838], [-5.953, -10.339, 20.956], [-9.124, -8.904, 21.525], [-1.911, -5.074, 21.908], [-3.37, -1.004, 22.228], [-2.916, -7.652, 22.768], [-4.39, -3.69, 22.667], [-10.181, -11.55, 22.954]]}, "structure_relaxed_in_r2scan": {"lattice_angstrom": [[-8.496, 0.0, 0.0], [-4.248, -12.002, 0.0], [2.9, 4.361, 42.593]], "species": ["Sb", "Sb", "Sb", "Sb", "Sb", "Sb", "Sb", "Sb", "Sb", "Sb", "Sb", "Sb", "In", "As", "As", "As", "In", "In", "As", "In", "In", "In", "P", "In", "In", "P", "In", "P", "P", "As", "In", "As", "As", "As", "In", "In", "In", "In", "In", "P", "In", "In", "P", "P", "P", "As", "As", "As", "As", "In", "In", "In", "In", "In", "P", "In", "P", "In", "P", "In", "P", "As", "As", "As", "As", "In", "In", "In", "In", "In", "P", "In", "P", "In", "P", "In", "P", "As", "As", "As", "As", "In", "In", "In", "In", "In", "P", "In", "P", "In", "P", "In", "P", "In", "As", "In", "As", "In", "In", "As", "As", "P", "P", "In", "In", "In", "P", "In", "P", "In", "As", "In", "As", "In", "As", "In", "As", "Sb", "In", "Sb", "Sb", "Sb", "Sb", "Sb", "Sb", "Sb", "Sb", "Sb", "Sb", "Sb", "Sb", "Sb", "Sb", "Sb", "Sb", "Sb", "Sb", "Sb", "Sb", "Sb", "Sb", "Sb", "Sb", "Sb", "Sb", "Sb", "Sb", "Sb"], "cartesian_positions_angstrom": [[-2.393, -6.632, -19.021], [-9.496, -10.579, -19.52], [-3.78, -2.617, -18.883], [-3.237, -9.248, -18.227], [-4.744, -5.197, -17.933], [-6.065, -0.993, -18.091], [-6.312, -8.082, -17.179], [-0.598, -0.247, -16.912], [-1.293, -3.06, -16.646], [-7.151, -4.097, -16.152], [-8.562, -6.608, -16.096], [-6.992, -10.58, -15.955], [-9.801, -11.402, -15.456], [-4.217, -7.466, -14.214], [-8.448, -1.105, -13.885], [-4.421, -1.402, -13.926], [-10.726, -9.133, -13.751], [-2.079, -2.629, -13.695], [-8.449, -7.674, -13.686], [-6.173, -9.103, -13.592], [-6.565, -2.927, -13.585], [-4.221, -6.074, -11.941], [-2.179, -4.433, -11.825], [-8.539, -5.874, -11.74], [-8.546, -11.975, -11.688], [-6.343, -4.561, -11.657], [-4.248, -11.927, -11.557], [-10.628, -10.482, -11.563], [-6.4, -10.544, -11.522], [-4.246, -7.445, -9.64], [-2.147, -3.081, -9.591], [-8.52, -7.435, -9.589], [-4.256, -1.521, -9.561], [-8.49, -1.571, -9.526], [-6.35, -3.103, -9.531], [-10.626, -8.995, -9.494], [-6.385, -8.978, -9.509], [-4.246, -5.967, -7.458], [-4.255, -11.962, -7.44], [-2.135, -4.502, -7.44], [-8.494, -11.955, -7.442], [-8.506, -5.944, -7.433], [-6.374, -10.491, -7.426], [-10.624, -10.507, -7.419], [-6.368, -4.522, -7.402], [-8.496, -7.501, -5.309], [-4.248, -7.501, -5.309], [-4.248, -1.5, -5.309], [-8.496, -1.5, -5.309], [-10.62, -9.049, -5.309], [-6.372, -9.049, -5.309], [-6.372, -3.048, -5.309], [-2.124, -3.048, -5.309], [-8.496, -5.954, -3.186], [-10.62, -10.502, -3.186], [-4.248, -5.954, -3.186], [-6.372, -10.502, -3.186], [-8.496, -11.955, -3.186], [-6.372, -4.501, -3.186], [-4.248, -11.955, -3.186], [-2.124, -4.501, -3.186], [-8.496, -7.501, -1.062], [-4.248, -7.501, -1.062], [-4.248, -1.5, -1.062], [-8.496, -1.5, -1.062], [-10.62, -9.049, -1.062], [-6.372, -9.049, -1.062], [-6.372, -3.048, -1.062], [-2.124, -3.048, -1.062], [-8.496, -5.954, 1.062], [-10.62, -10.502, 1.062], [-4.248, -5.954, 1.062], [-6.372, -10.502, 1.062], [-8.496, -11.955, 1.062], [-6.372, -4.501, 1.062], [-4.248, -11.955, 1.062], [-2.124, -4.501, 1.062], [-8.496, -7.501, 3.186], [-4.248, -7.501, 3.186], [-4.248, -1.5, 3.186], [-8.496, -1.5, 3.186], [-10.62, -9.049, 3.186], [-6.372, -9.049, 3.186], [-6.372, -3.048, 3.186], [-2.124, -3.048, 3.186], [-8.496, -5.954, 5.309], [-10.62, -10.502, 5.309], [-4.248, -5.954, 5.309], [-6.372, -10.502, 5.309], [-8.496, -11.955, 5.309], [-6.372, -4.501, 5.309], [-4.248, -11.955, 5.309], [-2.124, -4.501, 5.309], [-2.135, -2.969, 7.359], [-4.259, -7.543, 7.39], [-6.38, -9.058, 7.407], [-8.513, -7.546, 7.396], [-6.376, -3.004, 7.408], [-10.645, -9.086, 7.454], [-4.266, -1.432, 7.483], [-8.497, -1.445, 7.499], [-2.159, -4.576, 9.325], [-6.348, -4.529, 9.463], [-8.491, -5.93, 9.446], [-4.265, -6.04, 9.515], [-8.527, -11.829, 9.596], [-6.378, -10.429, 9.576], [-4.297, -11.915, 9.672], [-10.681, -10.442, 9.668], [-2.215, -3.268, 11.468], [-4.257, -1.572, 11.583], [-6.395, -3.183, 11.622], [-8.588, -1.69, 11.694], [-6.331, -8.906, 11.649], [-8.515, -7.438, 11.578], [-10.743, -8.864, 11.732], [-4.277, -7.213, 11.831], [-3.071, -5.058, 13.576], [-8.787, -5.806, 13.622], [-4.154, -0.54, 14.017], [-6.412, -10.46, 14.073], [-8.214, -1.486, 14.374], [-6.751, -3.98, 14.374], [-10.901, -9.907, 14.46], [-2.343, -2.568, 15.016], [-8.408, -8.664, 15.066], [-3.961, -7.69, 15.568], [-6.471, -5.179, 17.95], [-7.091, -0.862, 17.72], [-10.422, -6.399, 17.189], [-2.524, -2.316, 17.877], [-7.915, -9.638, 17.703], [-4.452, -9.557, 17.687], [-3.694, -4.841, 18.835], [-4.437, -0.266, 18.615], [-10.346, -8.71, 18.932], [-4.915, -7.976, 20.116], [-6.46, -2.919, 19.635], [-11.978, -11.808, 20.434], [-7.491, -6.732, 20.236], [-9.011, -2.355, 20.887], [-5.996, -10.474, 20.981], [-9.202, -9.146, 22.099], [-1.981, -5.213, 22.012], [-3.473, -1.096, 22.299], [-3.029, -7.742, 22.961], [-4.411, -3.804, 22.749], [-10.255, -11.681, 23.074]]}}], "notes_on_the_results": {"notes": ["at electron barriers under 0.10 eV the Fermi level is inside r²SCAN's own conduction band, whose electrons may hold the barrier up", "the search could add or remove atoms at the chemical potentials given, as if from a reservoir, and the interface energy includes what that gained; had the two crystals been their only source, with pure elements left over or the alloy's proportions shifted, the same cells would give 0.59 J/m², or less if those elements reacted in turn"]}, "run_times": ["structure search with the learned potential PET-MAD, 2 runs (118 to 148 atoms): 592 to 723 s each on 16 vCPUs (AMD EPYC).", "r²SCAN relaxation in our DFT code, 2 runs (118 to 148 atoms): 287 to 322 s each on 16 vCPUs (AMD EPYC, Intel Xeon).", "r²SCAN single point in our DFT code (118 atoms): 453 s on 16 vCPUs (AMD EPYC).", "r²SCAN single point in our DFT code (148 atoms): 136 s on 60 vCPUs (Intel Xeon)."]}